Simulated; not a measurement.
{"formula": "Hf2NbGa", "space_group": "P4/mmm", "property": "plasma frequency and Fermi velocity", "method": {"name": "r²SCAN", "program": "The DFT code and BoltzTraP2 26.3.1", "known_error": "In our tests on 28 metals, its plasma frequencies missed the measured ones by 13% in the median and were mostly too high, most of all in the magnets Fe and FeSn, at 1.7 and 2.6 times the measured."}, "notes": ["BoltzTraP2 interpolated the bands from 605 irreducible k-points. The sums over the Fermi surface are at 300 K, without spin–orbit coupling. The plasma frequency is Drude's, unscreened. All electrons are taken to have one mean free path λ, which isn't calculated. Correlations that make electrons heavier are left out."], "values": {"plasma_frequency_eV": 4.71, "rms_fermi_velocity_1e5_m_per_s": 4.16, "resistivity_times_mean_free_path_1e-16_ohm_m2": 9.69, "lowest_plasma_frequency_eV": 2.94, "highest_plasma_frequency_eV": 5.39, "resistivity_times_mean_free_path_along_best_axis_1e-16_ohm_m2": 7.59, "resistivity_times_mean_free_path_along_worst_axis_1e-16_ohm_m2": 21.8}, "structure": {"cell": {"a": 3.458, "c": 6.396}, "sites": [["Hf", "2g", 0, 0, 0.2506], ["Nb", "1c", 0.5, 0.5, 0], ["Ga", "1d", 0.5, 0.5, 0.5]], "relaxed_in": "r²SCAN", "starting_structure": "a calculated one from the Alexandria database"}, "ground_state": {"method": "r²SCAN", "program": "dft", "energy_above_hull_meV_per_atom": 92, "magnetic_order": "none"}, "notes_on_the_results": {"notes": ["The plasma frequency is 5.39 eV in the ab plane and 2.94 along c, with a root mean square of 4.71. On their own k-mesh, these sums have 0.94 states per eV and atom at the Fermi level.", "The resistivity times λ is 7.59 × 10⁻¹⁶ Ω m² in the ab plane and 21.8 along c, with a harmonic mean of 9.69."]}, "run_times": {"this_property": ["r²SCAN single point with band energies, 5 runs (4 atoms, 576 k-points): from 9 s (bands at 320 k-points) to 14 s (bands at 252 k-points) on 4 vCPUs (AMD EPYC), summing to 53 s.", "BoltzTraP2, band interpolation and Boltzmann transport, 3 runs (4 atoms): from 4 s (6 bands, 105 irreducible k-points) to 8 s (5 bands, 605 irreducible k-points) on 4 vCPUs (AMD EPYC), summing to 17 s.", "Together these used 4.7 vCPU-minutes."]}}